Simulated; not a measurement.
{"formula": "IrSi3P3", "space_group": "P1", "property": "elastic stiffness", "method": {"name": "r²SCAN, from the stresses under strains of about 1% with the atoms relaxed, at 0 K", "program": "dft", "known_error": "In our tests of r²SCAN on semiconductors and insulators without moments, the bulk modulus was typically 6% from the measured one (167 crystals), and the shear modulus 4%, mostly too high (57)."}, "notes": ["The constants are the independent ones, in Voigt's notation, with x along a and y in the plane of a and b.", "The first three moduli are a polycrystal's, as Hill's means of Reuss's and Voigt's bounds, and they give the sound speeds and the Debye temperature. The hydrostatic bulk modulus is a single crystal's, in the limit of zero pressure. The minimum conductivity is Cahill's estimate of what vibrations alone would carry in the same solid fully disordered, at high temperature, and isn't the crystal's.", "An elastically stable crystal can still have unstable vibrations.", "The values leave out spin–orbit coupling.", "The remaining notes are on the crystal's structure and ground state.", "The gap in r²SCAN is typically 20 to 30% too narrow, by our tests."], "caution": "The crystal's structure or ground state is in some doubt; see the notes after the results.", "structure": {"cell": {"a": 4.905, "b": 4.927, "c": 5.492, "alpha": 108.78, "beta": 108.03, "gamma": 95.23}, "sites": [["Ir", "1a", 0, 0, 0], ["Si", "1a", 0.2907, 0.8433, 0.3413], ["Si", "1a", 0.4159, 0.4029, 0.1381], ["Si", "1a", 0.5965, 0.5925, 0.8656], ["P", "1a", 0.1614, 0.7093, 0.6549], ["P", "1a", 0.7085, 0.1627, 0.6491], ["P", "1a", 0.8488, 0.2945, 0.3502]], "relaxed_in": "r²SCAN", "starting_structure": "a calculated one from the Materials Project"}, "values": {"bulk_modulus_GPa": 145, "shear_modulus_GPa": 103, "young_modulus_GPa": 251, "poisson_ratio": 0.21, "elastically_stable": true, "elastic_constants_GPa": {"C11": 244, "C12": 96.6, "C13": 94.0, "C22": 248, "C23": 87.6, "C33": 262, "C44": 125, "C55": 130, "C66": 136, "C14": 12.6, "C15": -10.6, "C16": 13.1, "C24": -2.4, "C25": 18.4, "C26": 21.8, "C34": -15.7, "C35": -19.4, "C36": -29.4, "C45": -15.3, "C46": 13.5, "C56": 12.9}, "density_g_per_cm3": 5.25, "hydrostatic_bulk_modulus_GPa": 145, "bulk_modulus_bounds_GPa": [145, 146], "shear_modulus_bounds_GPa": [97.3, 110], "universal_anisotropy_index": 0.64, "bulk_over_shear_modulus": 1.41, "young_moduli_along_x_y_z_GPa": [186, 189, 198], "linear_compressibilities_along_x_y_z_per_TPa": [2.34, 2.35, 2.2], "longitudinal_sound_speed_km_per_s": 7.35, "transverse_sound_speed_km_per_s": 4.44, "mean_sound_speed_km_per_s": 4.91, "debye_temperature_K": 572, "minimum_lattice_thermal_conductivity_W_per_m_K": 1.4}, "ground_state": {"method": "r²SCAN", "program": "dft", "energy_above_hull_meV_per_atom": 114, "magnetic_order": "none"}, "notes_on_the_results": {"notes": ["The remaining notes are on the crystal's structure and ground state.", "The crystal lies 114 meV per atom above another structure of this formula, one from our own calculations in space group Cm."]}, "run_times": {"this_property": ["r²SCAN relaxation in a fixed cell for the elastic constants, 12 runs (7 atoms, 180 k-points): from 9 s (4 steps) to 24 s (5 steps) on 16 vCPUs (Intel Xeon), summing to 2.9 min."]}}